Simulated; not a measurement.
{"material": "Pm-3m PrB₆(111) on Pm-3m TbZn(111)", "family": "joints between two conductors", "design": {"substrate": "TbZn", "film": "PrB6", "fit": 1}, "method": "One abrupt interface between two stoichiometric slabs in vacuum, at 0 K, with the film strained to the substrate. Indices are on the axes of each space group's standard setting. Each crystal was relaxed beforehand in r²SCAN+rVV10 in VASP. The learned potential PET-MAD ranked its faces and endings, and with D3 chose the arrangement, and but for magnetic metals and some other magnets set the film's thinning and inner displacements and each slab's far face, which DFT holds as they are. r²SCAN+rVV10 in our DFT code (PAW, 480 eV, dipole correction) relaxed up to 6 Å on each side of the interface, and the same atoms of each slab alone, for up to three pairs of endings. The values are those of the pair with the highest work of separation less the cost of its two cuts, which is the potential's less what the bare slabs gain in DFT.", "check_against_measurements": {"summary": "The works were compared with published values for 30 pairs. The 6 pairs of solid elements, whose values rest on estimated surface energies, were 0.27 J/m² off (root mean square), but the 24 of a metal on a carbide, nitride or boride, mostly measured as liquid drops and then raised by 28% (the median by which the solid metals' calculated surface energies exceed their liquids' measured surface tensions), were 1.3 J/m² too high on average, and their differences hardly beat predicting none (1.15 against 1.26 J/m²). The work functions of 41 faces, nearly all of elements, were 0.31 eV off, and 0.11 eV too low on average. Works between other compounds, and the distance, are unchecked. About a fifth of the library was added after this comparison: most of its magnets, ordered alloys and semimetals, every crystal of over 24 atoms, and those with Pr, Nd or a noble gas.", "properties": {"work of separation": {"bar": "missed, with an error in a change of 1.18 J/m², against a bar of 0.45 and 1.44 for predicting no change", "least_change_taken_as_resolved": "1.45 J/m²"}, "contact potential": {"bar": "missed, with an error in a change of 0.41 eV, against a bar of 0.30 and 0.82 for predicting no change", "least_change_taken_as_resolved": "0.45 eV"}}}, "known_limit": "Where our DFT code holds a lanthanide's 4f shell in the core, it uses pslibrary's PAW files with an added f projector. That projector was set by agreement with VASP, so a repeat in VASP isn't wholly independent.", "warnings": ["The 4f electrons of Pr and Tb are held in the core, as for a trivalent atom, by pslibrary's PAW files with an added f projector that was set by agreement with VASP.", "Nothing tests how far the two crystals would react in time, or whether this interface could be grown. Other faces, endings or oxygen contents can give very different values."], "substrate": {"formula": "TbZn", "space_group": "Pm-3m", "lattice_lengths_A": [3.546, 3.546, 3.546], "face": "(111)", "cells_in_the_ending": 1, "outer_planes_before_relaxing": "Zn, Tb at 1.0 Å, Zn at 2.0 Å", "on_the_relaxed_bare_face": "each element's outermost atom lies at a depth of 0.0 Å for Zn and 0.7 Å for Tb", "bare_work_function_eV": 3.84}, "film": {"formula": "PrB6", "space_group": "Pm-3m", "lattice_lengths_A": [4.135, 4.135, 4.135], "face": "(111)", "cells_in_the_ending": 1, "outer_planes_before_relaxing": "B₃, Pr at 0.5 Å, B₃ at 1.0 Å, B₃ at 2.4 Å", "on_the_relaxed_bare_face": "each element's outermost atom lies at a depth of 0.0 Å for B and 0.5 Å for Pr", "note": "The lattice lengths are the unstrained crystal's, and the bare levels the strained film's.", "bare_work_function_eV": 4.08}, "fit": "3 cells of PrB₆(111) on 4 of TbZn(111), with [11-2] along [10-1], in 87.1 Å² and 153 atoms; the film is strained by −1.0% and −1.0% in the plane and +0.5% along its normal", "values": {"work_of_separation_J_per_m2": 2.01, "shortest_distance_across_A": 2.26, "contact_potential_eV": 0.24}, "standard_errors": {"work_of_separation_J_per_m2": 0.02, "contact_potential_eV": 0.63, "shortest_distance_across_A": 0.01}, "definitions": {"work_of_separation_J_per_m2": "The energy to part the interface into two relaxed slabs, with the film still strained.", "shortest_distance_across_A": "The shortest distance between an atom of the substrate and one of the film.", "contact_potential_eV": "The film's work function less the substrate's, on the bare faces that join.", "standard_errors": "Rough allowances for tied endings, a field in a slab, charge in r²SCAN's bands or a semimetal's gap on the k-mesh. They aren't statistical, and leave out the method's own error."}, "search": ["the learned potential PET-MAD, with D3's dispersion, relaxed 32 placings of 2 pairs of endings, and has a work of separation of 1.94 J/m² for this one", "TbZn ends, before relaxing and in one cell of its face, in Zn, Tb at 1.0 Å, Zn at 2.0 Å", "PrB₆ ends, before relaxing and in one cell of its face, in B₃, Pr at 0.5 Å, B₃ at 1.0 Å, B₃ at 2.4 Å", "the potential has no spin, and was given Y in place of Tb and La in place of Pr"], "other_endings": ["in the same DFT with TbZn ending in Tb, Zn at 1.0 Å, Tb at 2.0 Å, which ranks 0.04 J/m² behind: contact potential +1.50 eV and work of separation 1.97 J/m², with a bare work function of 2.59 eV for TbZn and B–Zn nearest across (its joined cell's furthest atom, of Tb, moved 1.67 Å; less sure, for a rearranged joined cell and a slab that may have changed form)", "another pair of endings ties with the first, in this ranking or in the potential's alone, so its values could have come first"], "bonding": "shortest distance across 2.26 Å (B–Zn, the film's atom first); contacts within 1.17 times their covalent radii and 0.7 Å of both atoms' shortest: B–Zn 10.3 per nm² at 2.26–2.38 Å, B–Tb 13.8 per nm² at 2.75–2.88 Å", "structure": {"cell_A": [[10.03, 0.0, 0.0], [-5.015, 8.686, 0.0], [0.0, 0.0, 38.4]], "symbols": "Tb Zn Tb Zn Tb Zn Tb Zn Tb Zn Tb Zn Tb Zn Tb Zn Tb Zn Tb Zn Tb Zn Tb Zn Tb Zn Tb Zn Tb Zn Tb Zn Tb Zn Tb Zn Tb Zn Tb Zn Tb Zn Tb Zn Tb Zn Tb Zn B B B Pr B B B B B B Pr B B B B B B Pr B B B B B B Pr B B B B B B Pr B B B B B B Pr B B B B B B Pr B B B B B B Pr B B B B B B Pr B B B B B B Pr B B B B B B Pr B B B B B B Pr B B B B B B Pr B B B B B B Pr B B B B B B Pr B B B", "substrate_atoms": 48, "positions_from_the_learned_potential_A": [[5.01, 8.68, 7.66], [-0.0, 2.89, 8.55], [2.51, 1.45, 9.6], [0.0, 0.0, 10.63], [-0.0, 2.89, 11.68], [2.51, 1.45, 12.69], [4.98, 8.67, 13.75], [0.02, 2.87, 14.69], [2.51, 1.45, 15.72], [4.79, 8.53, 16.87], [0.11, 2.71, 17.8], [2.51, 1.46, 19.14], [7.52, 4.34, 7.66], [-2.51, 7.24, 8.55], [0.0, 5.79, 9.6], [-2.51, 4.34, 10.63], [-2.51, 7.24, 11.68], [0.0, 5.79, 12.69], [7.52, 4.34, 13.68], [-2.49, 7.27, 14.69], [-0.06, 5.73, 15.69], [-2.5, 4.35, 17.18], [-2.39, 7.44, 17.8], [-0.18, 5.75, 18.44], [-0.0, 8.68, 7.66], [5.01, 2.89, 8.55], [7.53, 1.45, 9.6], [5.02, 0.0, 10.63], [5.01, 2.89, 11.68], [7.52, 1.45, 12.69], [0.03, 8.67, 13.75], [4.99, 2.9, 14.69], [7.5, 1.53, 15.69], [0.26, 8.56, 16.86], [4.8, 2.9, 17.8], [7.57, 1.66, 18.45], [2.5, 4.34, 7.66], [2.51, 7.24, 8.55], [5.02, 5.79, 9.6], [2.51, 4.34, 10.63], [2.51, 7.24, 11.68], [5.02, 5.79, 12.69], [2.51, 4.38, 13.75], [2.5, 7.24, 15.13], [5.09, 5.78, 15.69], [2.49, 4.64, 16.88], [2.51, 7.25, 18.56], [5.16, 5.66, 18.44], [6.32, 0.66, 30.73], [1.3, 5.16, 30.74], [4.93, 7.25, 30.73], [4.17, 4.35, 30.31], [2.02, 8.1, 29.97], [2.02, 6.4, 29.97], [3.5, 7.25, 29.97], [3.01, 6.39, 28.49], [3.01, 8.11, 28.49], [1.51, 7.25, 28.49], [-4.18, 7.25, 27.95], [3.67, 5.23, 27.5], [3.68, 3.48, 27.5], [5.19, 4.36, 27.5], [4.69, 3.49, 26.06], [4.68, 5.23, 26.06], [3.18, 4.35, 26.06], [2.51, 7.25, 25.54], [5.37, 2.33, 25.07], [5.33, 6.38, 25.05], [1.84, 4.38, 25.06], [6.36, 0.58, 23.61], [1.34, 5.25, 23.61], [4.83, 7.25, 23.61], [4.21, 4.36, 22.97], [2.01, 8.12, 22.56], [2.01, 6.39, 22.56], [3.51, 7.25, 22.56], [3.01, 6.37, 21.08], [3.03, 8.13, 21.08], [1.49, 7.27, 21.08], [-4.16, 7.33, 20.85], [3.7, 5.14, 20.15], [3.69, 3.45, 20.26], [5.15, 4.25, 20.24], [1.3, 3.55, 30.73], [-3.71, 8.05, 30.74], [4.93, 1.46, 30.73], [-0.84, 7.25, 30.31], [2.02, 2.31, 29.97], [2.02, 0.61, 29.97], [3.5, 1.46, 29.97], [3.01, 0.6, 28.49], [3.01, 2.32, 28.49], [1.51, 1.46, 28.49], [5.85, 1.46, 27.95], [-1.34, 8.12, 27.5], [-1.34, 6.38, 27.5], [0.17, 7.25, 27.5], [-0.33, 6.39, 26.06], [-0.34, 8.13, 26.06], [-1.84, 7.25, 26.06], [2.51, 1.46, 25.54], [0.34, 5.25, 25.06], [5.37, 0.58, 25.06], [-3.18, 7.24, 25.07], [1.33, 3.5, 23.65], [-3.68, 8.12, 23.66], [4.86, 1.47, 23.65], [-0.84, 7.23, 22.97], [2.0, 2.33, 22.71], [2.01, 0.59, 22.71], [3.51, 1.47, 22.71], [3.02, 0.58, 21.29], [3.01, 2.35, 21.28], [1.49, 1.46, 21.28], [5.78, 1.44, 20.86], [-1.38, 8.14, 20.26], [-1.41, 6.47, 20.24], [0.08, 7.28, 20.14], [-3.71, 6.45, 30.73], [6.32, 2.26, 30.74], [-0.09, 4.36, 30.73], [9.19, 1.46, 30.31], [-3.0, 5.21, 29.97], [7.03, 3.5, 29.97], [-1.52, 4.36, 29.97], [-2.01, 3.49, 28.49], [-2.01, 5.22, 28.49], [6.53, 4.36, 28.49], [0.84, 4.35, 27.95], [-1.34, 2.33, 27.5], [8.69, 0.59, 27.5], [0.17, 1.46, 27.5], [-0.33, 0.59, 26.06], [-0.34, 2.34, 26.06], [8.19, 1.46, 26.06], [-2.5, 4.36, 25.54], [5.33, 8.12, 25.06], [0.33, 3.51, 25.07], [6.87, 1.45, 25.05], [6.34, 6.37, 23.63], [6.37, 2.33, 23.63], [-0.17, 4.38, 23.63], [-0.84, 1.48, 22.97], [7.01, 5.22, 22.62], [7.04, 3.48, 22.63], [-1.51, 4.38, 22.62], [-1.98, 3.51, 21.16], [-2.04, 5.24, 21.15], [6.52, 4.33, 21.15], [0.9, 4.31, 20.86], [-1.23, 2.36, 20.24], [8.76, 0.66, 20.14], [0.2, 1.49, 20.26]], "relaxed_positions_A": [[5.01, 8.68, 7.66], [-0.0, 2.89, 8.55], [2.51, 1.45, 9.6], [0.0, 0.0, 10.63], [-0.0, 2.89, 11.68], [2.51, 1.45, 12.69], [4.98, 8.66, 13.72], [0.03, 2.87, 14.65], [2.5, 1.44, 15.7], [4.72, 8.52, 16.81], [0.11, 2.69, 17.77], [2.5, 1.44, 19.18], [7.52, 4.34, 7.66], [-2.51, 7.24, 8.55], [0.0, 5.79, 9.6], [-2.51, 4.34, 10.63], [-2.51, 7.24, 11.68], [0.0, 5.79, 12.69], [7.52, 4.34, 13.71], [-2.51, 7.27, 14.63], [-0.05, 5.74, 15.67], [-2.51, 4.34, 17.28], [-2.37, 7.43, 17.76], [-0.15, 5.77, 18.44], [-0.0, 8.68, 7.66], [5.01, 2.89, 8.55], [7.53, 1.45, 9.6], [5.02, 0.0, 10.63], [5.01, 2.89, 11.68], [7.52, 1.45, 12.69], [0.03, 8.67, 13.74], [4.98, 2.89, 14.62], [7.5, 1.53, 15.67], [0.33, 8.51, 16.86], [4.77, 2.92, 17.76], [7.57, 1.63, 18.44], [2.5, 4.34, 7.66], [2.51, 7.24, 8.55], [5.02, 5.79, 9.6], [2.51, 4.34, 10.63], [2.51, 7.24, 11.68], [5.02, 5.79, 12.69], [2.51, 4.39, 13.73], [2.51, 7.25, 15.24], [5.08, 5.78, 15.67], [2.48, 4.71, 16.85], [2.52, 7.25, 18.58], [5.14, 5.67, 18.44], [6.33, 0.66, 30.74], [1.31, 5.16, 30.74], [4.94, 7.25, 30.74], [4.18, 4.35, 30.32], [2.03, 8.1, 29.98], [2.03, 6.4, 29.98], [3.51, 7.25, 29.98], [3.02, 6.39, 28.5], [3.02, 8.11, 28.5], [1.52, 7.25, 28.5], [-4.17, 7.25, 27.96], [3.68, 5.23, 27.51], [3.69, 3.48, 27.51], [5.2, 4.36, 27.51], [4.7, 3.49, 26.07], [4.69, 5.23, 26.07], [3.19, 4.35, 26.07], [2.52, 7.25, 25.55], [5.38, 2.34, 25.08], [5.34, 6.38, 25.07], [1.86, 4.37, 25.08], [6.37, 0.57, 23.63], [1.36, 5.24, 23.63], [4.84, 7.25, 23.63], [4.21, 4.35, 22.98], [2.0, 8.11, 22.6], [2.02, 6.37, 22.59], [3.53, 7.26, 22.59], [3.03, 6.35, 21.12], [3.04, 8.15, 21.13], [1.48, 7.26, 21.13], [-4.14, 7.34, 20.87], [3.71, 5.15, 20.13], [3.71, 3.46, 20.29], [5.18, 4.26, 20.2], [1.31, 3.55, 30.74], [-3.7, 8.05, 30.74], [4.94, 1.46, 30.74], [-0.83, 7.25, 30.32], [2.03, 2.31, 29.98], [2.03, 0.61, 29.98], [3.51, 1.46, 29.98], [3.02, 0.6, 28.5], [3.02, 2.32, 28.5], [1.52, 1.46, 28.5], [5.86, 1.46, 27.96], [-1.33, 8.13, 27.51], [-1.33, 6.38, 27.51], [0.18, 7.26, 27.51], [-0.32, 6.39, 26.07], [-0.33, 8.13, 26.07], [-1.83, 7.25, 26.07], [2.52, 1.46, 25.55], [0.35, 5.25, 25.07], [5.37, 0.58, 25.08], [-3.17, 7.24, 25.08], [1.35, 3.49, 23.67], [-3.67, 8.11, 23.66], [4.86, 1.46, 23.67], [-0.83, 7.23, 22.97], [2.01, 2.33, 22.72], [2.01, 0.59, 22.72], [3.52, 1.45, 22.72], [3.04, 0.56, 21.3], [3.03, 2.36, 21.3], [1.48, 1.46, 21.3], [5.77, 1.43, 20.87], [-1.37, 8.11, 20.27], [-1.4, 6.44, 20.21], [0.1, 7.26, 20.14], [-3.7, 6.45, 30.74], [6.33, 2.26, 30.74], [-0.08, 4.36, 30.74], [9.2, 1.46, 30.32], [-2.99, 5.21, 29.98], [7.04, 3.5, 29.98], [-1.51, 4.36, 29.98], [-2.0, 3.49, 28.5], [-2.0, 5.22, 28.5], [6.54, 4.36, 28.5], [0.85, 4.35, 27.96], [-1.33, 2.33, 27.51], [8.7, 0.59, 27.51], [0.18, 1.46, 27.51], [-0.32, 0.59, 26.07], [-0.33, 2.34, 26.07], [8.2, 1.46, 26.07], [-2.5, 4.36, 25.55], [5.34, 8.12, 25.08], [0.34, 3.5, 25.08], [6.89, 1.45, 25.07], [6.36, 6.37, 23.65], [6.38, 2.33, 23.64], [-0.17, 4.37, 23.65], [-0.84, 1.47, 22.97], [7.02, 5.22, 22.65], [7.04, 3.48, 22.65], [-1.49, 4.37, 22.65], [-1.97, 3.5, 21.18], [-2.02, 5.24, 21.18], [6.53, 4.33, 21.18], [0.92, 4.29, 20.86], [-1.25, 2.37, 20.2], [8.75, 0.65, 20.14], [0.19, 1.49, 20.27]], "largest_force_eV_per_A": 0.046}, "run_times": ["structure search with the learned potential PET-MAD and D3 (153 atoms): 364 s on 16 vCPUs (AMD EPYC).", "r²SCAN+rVV10 relaxation of a slab in our DFT code, 5 runs (48 to 153 atoms): 41 to 328 s each on 16 vCPUs (AMD EPYC, Intel Xeon).", "r²SCAN+rVV10 single point of a slab in our DFT code, 5 runs (48 to 153 atoms): 37 to 222 s each on 16 vCPUs (AMD EPYC)."]}